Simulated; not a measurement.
{"formula": "Cu2Mn3Sn(PO4)6", "space_group": "P1", "property": "relaxed structure and formation energy", "method": {"name": "r²SCAN+U (U = 3 eV on Cu and 1.7 eV on Mn)", "program": "dft", "known_error": "On oxides, oxysalts and halides of mono- and divalent Cu in our tests, each left out of the fit of its elements' energies, it missed measured formation enthalpies by 0.02 eV per atom on average. Its competing phases and elements may have used any of our builds. Put on one zero, their energies agreed within 0.13 meV per atom in nine of ten, but about one magnetic run in fifty ended in another state."}, "notes": ["A learned potential took the relaxation's first steps, and DFT finished it. No distortion of lower symmetry was looked for, except any that an order of spins or orbitals brings, so the crystal may be unstable against one.", "The values with spin–orbit coupling rest on a further run, with no atom moved and the spins started along c. All the others leave it out.", "The hull is built from a list of measured and predicted phases of these elements, in the same method. Most of those were relaxed by a learned potential and then loosely by DFT, which in a few left the potential's cell as it was.", "The energies of the metals with a U, and of O₂, F₂ and Cl₂, each have a shift that is fitted to measured formation enthalpies.", "A label such as Cu1 counts that element's sites, in the structure's order.", "The formation energy is relative to Cu's fitted energy, Mn's fitted energy, grey Sn, black P (measured enthalpies usually start from red P or else from white P, which lies higher) and O₂'s fitted energy.", "In our tests on ten oxides and oxychlorides of divalent Cu, the gap in r²SCAN with a U missed measured ones by 0.4 eV on average, and was from 1.0 too narrow to 0.4 too wide.", "r²SCAN+U can choose the wrong magnetic order, or give one to a crystal that really has none.", "Where Cu is beyond divalent, the gap and the moments can be false: r²SCAN with a U gave both to LaCuO₃, whose films are paramagnetic metals (Wang et al., arXiv:2504.07369, 2025).", "With a U, an order of the d orbitals can distort a crystal far more than it really does."], "caution": "Some of these results are doubtful; see the notes after them.", "structure": {"cell": {"a": 8.266, "b": 8.284, "c": 8.558, "alpha": 93.32, "beta": 116.71, "gamma": 118.34}, "sites": [["Cu", "1a", 0, 0, 0], ["Cu", "1a", 0.0134, 0.5003, 0.5169], ["Mn", "1a", 0.2999, 0.3633, 0.6701], ["Mn", "1a", 0.2998, 0.8699, 0.168], ["Mn", "1a", 0.719, 0.1448, 0.8676], ["Sn", "1a", 0.7191, 0.6432, 0.3679], ["P", "1a", 0.1955, 0.4611, 0.2535], ["P", "1a", 0.2349, 0.956, 0.493], ["P", "1a", 0.4855, 0.2455, 0.0492], ["P", "1a", 0.5289, 0.7624, 0.9808], ["P", "1a", 0.789, 0.5427, 0.7605], ["P", "1a", 0.8034, 0.0678, 0.5587], ["O", "1a", 0.0202, 0.2599, 0.0878], ["O", "1a", 0.0474, 0.7502, 0.4653], ["O", "1a", 0.1606, 0.4476, 0.4146], ["O", "1a", 0.1775, 0.6204, 0.1893], ["O", "1a", 0.2038, 0.9496, 0.3017], ["O", "1a", 0.2081, 0.1125, 0.5503], ["O", "1a", 0.3066, 0.0829, 0.0725], ["O", "1a", 0.3541, 0.5996, 0.7903], ["O", "1a", 0.3751, 0.3228, 0.9182], ["O", "1a", 0.4122, 0.8269, 0.0331], ["O", "1a", 0.4139, 0.4893, 0.3101], ["O", "1a", 0.4464, 0.9811, 0.6425], ["O", "1a", 0.5612, 0.4965, 0.6759], ["O", "1a", 0.5934, 0.1704, 0.9902], ["O", "1a", 0.5979, 0.0393, 0.41], ["O", "1a", 0.6672, 0.7141, 0.1344], ["O", "1a", 0.6772, 0.4006, 0.2456], ["O", "1a", 0.7031, 0.9265, 0.9515], ["O", "1a", 0.8105, 0.3823, 0.8279], ["O", "1a", 0.8289, 0.9007, 0.5224], ["O", "1a", 0.8355, 0.0799, 0.7536], ["O", "1a", 0.8369, 0.5522, 0.6012], ["O", "1a", 0.9537, 0.7414, 0.9187], ["O", "1a", 0.9949, 0.2658, 0.5861]], "relaxed_in": "r²SCAN+U (U = 3 eV on Cu and 1.7 eV on Mn)", "before_relaxation": {"source": "a calculated one from the Alexandria database", "space_group": "R3", "cell": {"a": 8.604, "c": 21.059}, "sites": [["Cu", "3a", 0, 0, 0], ["Cu", "3a", 0, 0, 0.4964], ["Mn", "3a", 0, 0, 0.1397], ["Mn", "3a", 0, 0, 0.3533], ["Mn", "3a", 0, 0, 0.6385], ["Sn", "3a", 0, 0, 0.8541], ["P", "9b", 0.003, 0.7135, 0.247], ["P", "9b", 0.0373, 0.3695, 0.411], ["O", "9b", 0.0068, 0.2006, 0.6848], ["O", "9b", 0.0089, 0.8142, 0.3078], ["O", "9b", 0.0159, 0.1773, 0.4159], ["O", "9b", 0.0262, 0.8364, 0.9214], ["O", "9b", 0.1341, 0.4575, 0.4734], ["O", "9b", 0.1386, 0.669, 0.8519], ["O", "9b", 0.1684, 0.4864, 0.7411], ["O", "9b", 0.1704, 0.6894, 0.2406]]}}, "values": {"formation_energy_eV_per_atom": -2.111, "energy_above_hull_meV_per_atom": 58, "band_gap_eV": 0.6, "gap_is_direct": true, "least_direct_gap_eV": 0.6, "density_g_per_cm3": 3.76, "volume_Å3_per_atom": 12.01, "magnetic_order": "ferrimagnetic", "kind_of_order_is_decided_in_this_method": true, "net_moment_μB_per_formula_unit": 3.0, "formation_energy_with_spin_orbit_eV_per_atom": -2.11, "band_gap_with_spin_orbit_eV": 0.6, "dimensions_of_bonding": 3, "is_polar": true, "nearest_neighbours_Å": {"P–O": 1.48, "Mn–O": 1.84, "Cu–O": 1.96, "Sn–O": 1.97}, "neighbours": {"Cu1": "6 O (5 at 2.01 to 2.27 and 1 at 2.56 Å)", "Cu2": "6 O (4 at 1.96 to 2.08 and 2 at 2.37 to 2.40 Å)", "Mn1 and Mn2": "6 O (5 at 1.87 to 2.03 and 1 at 2.29 to 2.30 Å) [MnO₆ octahedron, uneven bonds, angles 72 to 107°]", "Mn3": "6 O at 1.84 to 1.99 Å [MnO₆ octahedron, angles 76 to 100°]", "Sn": "6 O at 1.97 to 2.15 Å [SnO₆ octahedron, angles 73 to 100°]", "P1, P2, P3, P4, P5 and P6": "4 O at 1.48 to 1.58 Å", "O1, O7, O18 and O21": "1 P at 1.56 to 1.58 Å, 1 Mn at 1.86 to 1.99 Å and 1 Cu at 2.04 to 2.27 Å", "O2 and O22": "1 P at 1.57 to 1.58 Å, 1 Cu at 2.06 to 2.08 Å and 1 Sn at 2.11 to 2.15 Å", "O3 and O23": "1 P at 1.53 Å, 1 Cu at 1.96 to 2.01 Å (P–O–Cu 141 to 142°) and 1 Mn at 2.29 to 2.30 Å", "O4, O6, O9, O10, O12, O13, O14, O15 and O19": "1 P at 1.48 to 1.53 Å and 1 Mn at 1.84 to 2.03 Å (P–O–Mn 143 to 159°)", "O5 and O8": "1 P at 1.53 Å, 1 Mn at 1.90 Å (P–O–Mn 134 to 135°) and 1 Cu at 2.40 to 2.56 Å", "O11, O16 and O20": "1 P at 1.53 Å and 1 Sn at 1.97 to 2.03 Å (P–O–Sn 146 to 153°)", "O17": "1 P at 1.55 Å, 1 Sn at 2.01 Å (P–O–Sn 127°) and 1 Cu at 2.37 Å", "O24": "1 P at 1.55 Å, 1 Mn at 1.97 Å and 1 Cu at 2.02 Å"}, "shortest_distances_of_other_pairs_Å": {"Cu–Mn": 2.92, "Cu–Sn": 3.01}, "lowest_mixture_of_other_formulas": [{"formula": "MnPO4", "space_group": "P2_1/c", "share_of_atoms": 0.333, "formation_energy_eV_per_atom": -2.34, "structure_is_by_analogy": true}, {"formula": "Cu2P2O7", "space_group": "C2/c", "share_of_atoms": 0.306, "formation_energy_eV_per_atom": -1.918, "structure_is_from": "the Materials Project"}, {"formula": "SnP2O7", "space_group": "P-1", "share_of_atoms": 0.278, "formation_energy_eV_per_atom": -2.341, "structure_is_from": "the Materials Project"}, {"formula": "MnO2", "space_group": "P4_2/mnm", "share_of_atoms": 0.083, "formation_energy_eV_per_atom": -1.836, "structure_is_from": "the Materials Project"}], "energy_above_that_mixture_meV_per_atom": 58}, "notes_on_the_results": {"notes": ["The crystal's relaxation began in space group R3 with 36 atoms in the primitive cell, and didn't keep that symmetry.", "Through its 6 O, Cu1 shares faces with 2 Mn, and corners with 6 P. Through its 6 O, Cu2 shares faces with 1 Mn and 1 Sn, and corners with 6 P. Through its 6 O, each Mn shares a face with 1 Cu, and corners with 6 P. Through its 6 O, Sn shares a face with 1 Cu, and corners with 6 P. Through its 4 O, each P shares corners with 2 Cu, 3 Mn and 1 Sn.", "No other structure of this formula was found to lie lower.", "Occupations of the d shells' natural orbitals, out of 1 for each spin, with U = 3 eV on Cu and 1.7 eV on Mn: Cu2, majority 1.00 × 3, 0.99 × 2 and minority 1.00 × 3, 0.99, 0.27; Cu1, majority 1.00 × 3, 0.99 × 2 and minority 1.00 × 3, 0.99, 0.27; Mn1, majority 0.99 × 3, 0.98, 0.39 and minority 0.23, 0.14, 0.09, 0.07, 0.06; Mn3, majority 0.99 × 3, 0.45, 0.44 and minority 0.30, 0.28, 0.16, 0.15, 0.12. Other sites are left out.", "The electrons with a U may settle in several states, and this is the lowest that a search found in this cell. The orbitals with a U have less symmetry than the starting structure, and the atoms were free to follow.", "The band gap is direct, at the zone-boundary point k = (−0.5, 0.5, 0.5). Both edges of the gap belong to the majority spin. Here k is in the reciprocal axes of the conventional cell."]}, "run_times": {"relaxation_and_ground_state": ["The learned potential PET-OMat, first guess at the structure, which DFT may not use (36 atoms): 14 s on 4 vCPUs (AMD EPYC).", "r²SCAN+U single point (36 atoms, 3×3×3 k-mesh, spin-polarised): 57 s on 16 vCPUs (AMD EPYC).", "r²SCAN+U search for the lowest filling of the orbitals, 3 runs (36 atoms, spin-polarised, light settings): from 54 s (8 k-points) to 24 min (9 k-points) on 4 vCPUs (AMD EPYC), summing to 28 min.", "r²SCAN+U single point, 82 runs (spin-polarised): from 28 s (36 atoms, 3×3×3 k-mesh, light settings) to 3.8 min (36 atoms, 192 k-points) on 16 vCPUs, summing to 89 min.", "r²SCAN+U relaxation, 3 runs (36 atoms, spin-polarised): from 2.3 min (48 k-points, 8 steps) to 9.0 min (98 k-points, 18 steps) on 16 vCPUs (AMD EPYC), summing to 15 min.", "r²SCAN+U single point with band energies, 4 runs (36 atoms, spin-polarised): from 47 s (3×3×3 k-mesh, bands at 19 k-points) to 4.6 min (5×5×5 k-mesh, bands at 199 k-points) on 16 vCPUs, summing to 9.9 min.", "r²SCAN+U+SOC single point with band energies (36 atoms, 3×3×3 k-mesh, bands at 19 k-points): 2.0 min on 16 vCPUs (AMD EPYC).", "Together these used 33 vCPU-hours."]}}